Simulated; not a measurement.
{"formula": "CrHPO3·2H2O", "space_group": "P2_12_12_1", "property": "electric field gradients and quadrupole couplings", "method": {"name": "r²SCAN+U (U = 1 eV on Cr)", "program": "dft", "known_error": "In our tests on 74 crystals, none a known magnet or with a U, 83 quadrupole couplings lay typically 10% from the measured ones, but small ones can be far off, and in four salts with nearly degenerate d orbitals Fe's Mössbauer splittings were mostly 1.6 to 3 times too large."}, "notes": ["The gradients are for atoms at rest. Vzz is the tensor's principal value of largest size. A coupling is the size of eQVzz/h, for the isotope's tabulated quadrupole moment Q (Stone, IAEA, INDC(NDS)-0833, 2021). A site's number counts its element's sites in the structure's order.", "The gradients are those of the magnetic state, whose order, uneven filling of the orbitals or slight distortion can give a site a gradient or an asymmetry that the structure's symmetry forbids. Where it makes a site's atoms differ, the largest is given. An NQR line leaves out the hyperfine field of that order, which would split it.", "Our tests had no ²H. Where water or a CH₃, NH₃ or NH₄ group turns, a measured coupling is an average, and can be far smaller.", "The remaining notes are on the crystal's structure and ground state.", "In our tests on oxides, the gap in r²SCAN with a U missed measured ones by 0.5 eV on average, and was about as often too wide as too narrow.", "r²SCAN+U can choose the wrong magnetic order, or give one to a crystal that really has none."], "caution": "The crystal's structure or ground state is in some doubt; see the notes after the results.", "values": {"sites": {"Cr": {"Vzz_1e21_V_per_m2": -2.76, "asymmetry": 0.13, "isotope": "53Cr", "quadrupole_coupling_size_MHz": 10.0, "highest_NQR_line_MHz": 5.03}, "H1": {"Vzz_1e21_V_per_m2": 3.89, "asymmetry": 0.11, "isotope": "2H", "quadrupole_coupling_size_MHz": 0.269, "highest_NQR_line_MHz": 0.209}, "H2": {"Vzz_1e21_V_per_m2": 3.34, "asymmetry": 0.14, "isotope": "2H", "quadrupole_coupling_size_MHz": 0.231, "highest_NQR_line_MHz": 0.182}, "H3": {"Vzz_1e21_V_per_m2": 2.79, "asymmetry": 0.12, "isotope": "2H", "quadrupole_coupling_size_MHz": 0.193, "highest_NQR_line_MHz": 0.15}, "H4": {"Vzz_1e21_V_per_m2": 1.72, "asymmetry": 0.02, "isotope": "2H", "quadrupole_coupling_size_MHz": 0.119, "highest_NQR_line_MHz": 0.09}, "H5": {"Vzz_1e21_V_per_m2": 2.97, "asymmetry": 0.1, "isotope": "2H", "quadrupole_coupling_size_MHz": 0.205, "highest_NQR_line_MHz": 0.159}, "P": {"Vzz_1e21_V_per_m2": -1.86, "asymmetry": 0.2}, "O1": {"Vzz_1e21_V_per_m2": 8.25, "asymmetry": 0.61, "Vzz_axis": "towards a neighbouring P", "isotope": "17O", "quadrupole_coupling_size_MHz": 5.11, "highest_NQR_line_MHz": 1.44}, "O2": {"Vzz_1e21_V_per_m2": 8.53, "asymmetry": 0.43, "Vzz_axis": "towards a neighbouring P", "isotope": "17O", "quadrupole_coupling_size_MHz": 5.28, "highest_NQR_line_MHz": 1.53}, "O3": {"Vzz_1e21_V_per_m2": -13.6, "asymmetry": 0.79, "Vzz_axis": "at 88° to the line to its nearest atom, an H", "isotope": "17O", "quadrupole_coupling_size_MHz": 8.45, "highest_NQR_line_MHz": 2.31}, "O4": {"Vzz_1e21_V_per_m2": -11.4, "asymmetry": 0.74, "Vzz_axis": "at 86° to the line to its nearest atom, an H", "isotope": "17O", "quadrupole_coupling_size_MHz": 7.05, "highest_NQR_line_MHz": 1.95}, "O5": {"Vzz_1e21_V_per_m2": 8.51, "asymmetry": 0.62, "Vzz_axis": "towards a neighbouring P", "isotope": "17O", "quadrupole_coupling_size_MHz": 5.27, "highest_NQR_line_MHz": 1.48}}}, "structure": {"cell": {"a": 6.755, "b": 7.501, "c": 9.19}, "sites": [["Cr", "4a", 0.2272, 0.034, 0.0934], ["H", "4a", 0.0229, 0.448, 0.1561], ["H", "4a", 0.0709, 0.6455, 0.1784], ["H", "4a", 0.1209, 0.3207, 0.9375], ["H", "4a", 0.1309, 0.6944, 0.8883], ["H", "4a", 0.1926, 0.6228, 0.5341], ["P", "4a", 0.016, 0.3173, 0.6489], ["O", "4a", 0.0048, 0.4699, 0.5382], ["O", "4a", 0.0245, 0.8816, 0.6955], ["O", "4a", 0.0356, 0.0578, 0.3081], ["O", "4a", 0.191, 0.2967, 0.0308], ["O", "4a", 0.217, 0.2237, 0.644]], "relaxed_in": "r²SCAN+U (U = 1 eV on Cr)", "starting_structure": "a calculated one from the Materials Project"}, "ground_state": {"method": "r²SCAN+U", "program": "dft", "energy_above_hull_meV_per_atom": 49, "magnetic_order": "antiferromagnetic"}, "notes_on_the_results": {"notes": ["By Löwdin's projections, O2's p orbital along the axis of Vzz holds 1.56 electrons, and the two across it 1.78 each on average; O3's p orbital along the axis of Vzz holds 1.94 electrons, and the two across it 1.58 each on average; O4's p orbital along the axis of Vzz holds 1.90 electrons, and the two across it 1.59 each on average. These counts move charge from anions to cations, so they compare only between sites with like neighbours, and to about 0.03 electron. In our tests such counts followed large changes of a gradient, but not always those of about 10%.", "The remaining notes are on the crystal's structure and ground state.", "The electrons with a U may settle in several states, and this is the lowest that a search found in this cell."]}, "run_times": {"this_property": ["r²SCAN+U single point with electric field gradients (48 atoms, 96 k-points, spin-polarised): 75 s on 16 vCPUs (AMD EPYC).", "r²SCAN+U single point (48 atoms, 96 k-points, spin-polarised): 1.9 min on 16 vCPUs (AMD EPYC).", "Together these used 51 vCPU-minutes."]}}